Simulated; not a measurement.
{"formula": "BaRhSn", "space_group": "C2/m", "property": "optical response and colour of a metal", "method": {"name": "r²SCAN", "program": "dft", "known_error": "In our tests on 21 metals, its reflectance near 633 nm missed the measured one by 4 percentage points in the median, but by 19 to 28 in copper, TiN and AuAl₂, and in an earlier test by 38 in VN."}, "notes": ["The spectrum is that of independent particles, without local fields or spin–orbit coupling. The free electrons' damping isn't calculated, but taken as 0.1 eV. The transitions between bands are smeared by 0.1 eV, and their lifetimes, which would smooth peaks and dips, are left out.", "A reflectance is a flat surface's at normal incidence, and the colour is that of its mirror reflection in daylight. They and ε are means over polarisations. The film is free-standing and has that mean ε, and the sunlight is AM1.5G. The sphere is far smaller than the wavelength, and a value for a range is a mean over photon energy.", "The lowest plasmon is taken as the first energy at which ε₁ rises through zero with an ε₂ under 2, or under 5 if that zero is sharp. The strongest peak of energy loss can lie far higher. Over 8 eV ε₁ often grazes zero, so the plasmon can be many eV wide, and another zero could have counted. Its energy hasn't been tested against measurement."], "structure": {"cell": {"a": 12.387, "b": 4.744, "c": 5.923, "beta": 100.33}, "sites": [["Ba", "4i", 0.1212, 0, 0.3295], ["Rh", "4i", 0.1989, 0, 0.8843], ["Sn", "4i", 0.3951, 0, 0.1531]], "relaxed_in": "r²SCAN", "starting_structure": "a calculated one from the Open Quantum Materials Database"}, "values": {"unscreened_plasma_energy_of_free_electrons_eV": 2.32, "least_unscreened_plasma_energy_over_polarisations_eV": 1.38, "polarisation_of_plasmon_and_onset": "in the direction in which the crystal conducts best", "lowest_plasmon_eV": 10.62, "interband_onset_eV": null, "reflectance_percent": {"450 nm": 41, "550 nm": 47, "633 nm": 52, "650 nm": 52}, "permittivity_at_633_nm": {"ε1": 0.78, "ε2": 16}, "interband_ε2": {"0.5 eV": 50, "0.75 eV": 22, "1 eV": 20, "1.25 eV": 19, "1.5 eV": 16, "2 eV": 15, "3 eV": 8.9, "5 eV": 5.6}, "colour_CIELAB": {"L*": 75, "a*": 1, "b*": 7, "C*": 7}, "sunlight_absorbed_by_an_opaque_piece_percent": 50, "daylight_through_a_10_nm_film_percent": 34, "width_of_hyperbolic_range_eV": 0.0, "absorption_of_a_small_sphere_in_water_um2_per_um3": {"400 to 700 nm": 22, "700 to 1350 nm": 5.1}, "mean_interband_ε2_from_800_to_2500_nm": 23}, "ground_state": {"method": "r²SCAN", "program": "dft", "energy_above_hull_meV_per_atom": 0, "magnetic_order": "none"}, "notes_on_the_results": {"notes": ["The free electrons' plasma energy is 2.32 eV (3.4 along b, 1.7 at 16° from a and 1.4 at 26° from c). The plasmon is given for light polarised in the direction in which the crystal conducts best. That polarisation's ε₁ first rises through zero at 2.83 eV, but with an ε₂ of 6.0 that is too damped to count as a plasmon. The lowest zero that is sharp, or has little loss, is the plasmon at 10.62 eV.", "Up to 8 eV, the mean ε₂ of the transitions between bands has a local peak of 53 at 0.4 eV. For light polarised in the direction in which the crystal conducts best, the ε₂ of the transitions between bands is already over 1 at 0.3 eV, the lowest energy that is looked at, so no onset is given. A clear window, in which it stays under 1 just above the plasmon, is looked for only where the plasmon lies under 5 eV.", "At 633 nm, by axis, ε is −5.5 + 10i along b, 1.7 + 19i nearly perpendicular to the bc plane and 6.2 + 18i at 4° from c. Depending on the polarisation, the reflectance runs from 45 to 57%, a contrast of 11 points by the unrounded values.", "The absorption of a small sphere of it in water has no strong, clear peak between 0.5 and 5 eV, but rises to 76 μm² per μm³ by 5 eV. The sphere's plasmon needs ε₁ near −3.5 and a small ε₂.", "From 0.3 eV, the lowest energy that is looked at, to 5.55 eV, ε₁ is negative for one polarisation and positive for another, and that is the widest of several such stretches. But to count as hyperbolic it has to be larger in size than ε₂ in both, and no such range is 0.05 eV wide. Within that stretch it comes nearest at 1.68 eV, where ε is −9.5 + 13i along b and 15 + 21i nearly perpendicular to the ab plane."]}, "run_times": {"this_property": ["r²SCAN single point with independent-particle optics (6 atoms, 360 k-points, 180-point k-mesh for the optics, 109 bands, k·p interpolation between the k-points): 98 s on 4 vCPUs (AMD EPYC)."]}}